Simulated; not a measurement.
{"formula": "Hf3Cu4Si4", "space_group": "Immm", "property": "phonon spectrum", "method": {"name": "harmonic phonons by finite displacements in r²SCAN", "program": "Our DFT code for the forces and phonopy 4.13 for the interpolation, with our own scripts for the force constants and sums", "known_error": "In our tests of r²SCAN, 11 of 136 crystals with a measured structure had an imaginary mode, and in 7 crystals whose lowest mode was at 20i to 73i cm⁻¹, VASP's lay within 9 cm⁻¹ of it."}, "notes": ["The force constants are from frozen waves at 12 distinct wavevectors, on a superlattice that is at least 12 Å across. The softest waves were calculated again with more k-points.", "The electrons are smeared by 0.15 eV, which weakens any anomaly that comes from the Fermi surface.", "The zone's boundary is listed only where a wave doubles the cell.", "In a metal an imaginary mode can depend on the functional: in our test on a compound without moments, one of about 70i cm⁻¹ in r²SCAN was a real 75 in PBEsol.", "The k-points can move a metal's low modes far: in our tests a denser mesh raised one by half in one metal, and made a large imaginary one real in another.", "The dispersion's lines are in the reciprocal axes of the conventional cell, and run from Γ up to the wave that doubles the primitive cell.", "A negative frequency is an imaginary one.", "Wavevectors q are in the reciprocal axes of the conventional cell.", "The values leave out spin–orbit coupling."], "caution": "Some of these results are doubtful; see the notes after them.", "structure": {"cell": {"a": 3.896, "b": 6.33, "c": 12.944}, "sites": [["Hf", "2a", 0, 0, 0], ["Hf", "4j", 0.5, 0, 0.3758], ["Cu", "8l", 0, 0.3069, 0.3297], ["Si", "4h", 0, 0.1919, 0.5], ["Si", "4i", 0, 0, 0.2155]], "relaxed_in": "r²SCAN", "starting_structure": "a calculated one from the Materials Project"}, "values": {"has_imaginary_modes": true, "most_imaginary_frequency_cm-1": -31, "most_imaginary_at": "q = (1/2, 0, 1/2)", "highest_frequency_cm-1": 414, "optical_frequencies_at_gamma_cm-1": [52, 99, 102, 112, 117, 118, 119, 126, 142, 150, 156, 157, 158, 166, 166, 178, 236, 243, 287, 288, 303, 310, 322, 323, 325, 388, 390, 396, 399, 401], "frequencies_at_zone_boundary_cm-1": {"q = (1/2, 0, 1/2)": [-31, 53, 98, 100, 104, 105, 110, 119, 120, 123, 127, 134, 152, 156, 156, 169, 174, 176, 183, 221, 230, 279, 308, 308, 313, 318, 338, 347, 389, 391, 395, 411, 413], "q = (0, 0, 1)": [55, 64, 65, 78, 104, 107, 115, 116, 119, 125, 131, 134, 137, 151, 156, 156, 158, 161, 183, 224, 253, 282, 287, 301, 312, 318, 322, 327, 387, 390, 394, 398, 402], "q = (1/2, 1/2, 0)": [69, 84, 86, 87, 90, 94, 101, 112, 113, 128, 130, 131, 132, 146, 156, 168, 181, 183, 197, 215, 218, 294, 310, 311, 312, 315, 337, 340, 373, 385, 389, 412, 412], "q = (0, 1/2, 1/2)": [70, 72, 92, 94, 96, 99, 102, 112, 119, 121, 123, 126, 133, 135, 147, 161, 169, 171, 183, 226, 234, 295, 299, 305, 310, 317, 321, 325, 380, 388, 389, 394, 395]}, "dispersion_cm-1": {"(ζ, 0, 0)": {"ζ = 0": [0, 0, 0, 52, 99, 102, 112, 117, 118, 119, 126, 142, 150, 156, 157, 157, 166, 166, 178, 236, 243, 287, 288, 303, 310, 323, 323, 325, 388, 390, 396, 399, 401], "ζ = 1/2": [20, 43, 98, 100, 101, 112, 113, 114, 117, 125, 126, 136, 154, 155, 155, 170, 174, 176, 183, 221, 230, 279, 310, 311, 311, 314, 339, 347, 390, 391, 394, 412, 412], "ζ = 1": [55, 64, 65, 78, 104, 107, 115, 116, 119, 125, 131, 134, 137, 151, 156, 156, 158, 161, 183, 224, 253, 282, 287, 301, 312, 318, 322, 327, 387, 390, 394, 398, 402]}, "(0, ζ, 0)": {"ζ = 0": [0, 0, 0, 52, 99, 102, 112, 117, 118, 119, 126, 142, 150, 156, 157, 157, 166, 166, 178, 236, 243, 287, 288, 303, 310, 323, 323, 325, 388, 390, 396, 399, 401], "ζ = 1/2": [62, 76, 84, 87, 96, 103, 107, 112, 121, 122, 124, 125, 132, 135, 148, 160, 168, 168, 184, 226, 233, 295, 299, 305, 310, 316, 322, 323, 379, 387, 390, 394, 395], "ζ = 1": [55, 64, 65, 78, 104, 107, 115, 116, 119, 125, 131, 134, 137, 151, 156, 156, 158, 161, 183, 224, 253, 282, 287, 301, 312, 318, 322, 327, 387, 390, 394, 398, 402]}, "(0, 0, ζ)": {"ζ = 0": [0, 0, 0, 52, 99, 102, 112, 117, 118, 119, 126, 142, 150, 156, 157, 157, 166, 166, 178, 236, 243, 287, 288, 303, 310, 323, 323, 325, 388, 390, 396, 399, 401], "ζ = 1/2": [34, 38, 65, 72, 93, 100, 113, 115, 117, 124, 126, 137, 151, 156, 157, 158, 159, 162, 181, 228, 250, 285, 287, 302, 311, 320, 322, 326, 388, 390, 395, 397, 402], "ζ = 1": [55, 64, 65, 78, 104, 107, 115, 116, 119, 125, 131, 134, 137, 151, 156, 156, 158, 161, 183, 224, 253, 282, 287, 301, 312, 318, 322, 327, 387, 390, 394, 398, 402]}}, "density_of_states": {"bin_width_cm-1": 25, "percent_of_modes": [0, 1, 5, 8, 16, 11, 11, 4, 3, 3, 0, 5, 13, 4, 0, 11, 4], "percent_imaginary": 0.1}, "mean_frequency_cm-1": null, "zero_point_energy_meV_per_atom": null, "vibrational_entropy_J_per_K_mol_atoms": null, "isochoric_heat_capacity_J_per_K_mol_atoms": null}, "ground_state": {"method": "r²SCAN", "program": "our DFT code", "energy_above_hull_meV_per_atom": 2, "magnetic_order": "none"}, "notes_on_the_results": {"notes": ["There are imaginary modes at 1 of the 12 wavevectors that were calculated. The lowest calculated mode is 31i cm⁻¹ at q = (1/2, 0, 1/2). It has 50% of its kinetic energy on Cu, 33% on Hf and 16% on Si. So the crystal, as calculated, would distort at 0 K, unless zero-point motion prevents it. Heat can make such a structure stable, which harmonic phonons can't show.", "The sums over the modes don't count as values, since they need every mode to be real. With every imaginary mode taken as a real one of the same size, the sums over the zone give a mean frequency of 211 cm⁻¹, a zero-point energy of 39.2 meV per atom, and at 298 K an entropy of 29.8 and a heat capacity of 22.5 J/(K·mol of atoms). The lowest gap in the spectrum runs from 197 to 214 cm⁻¹."]}, "run_times": {"this_property": ["Our DFT code, r²SCAN single point, 121 runs: from 17 s (11 atoms, 640 k-points) to 7.4 min (22 atoms, 768 k-points) on 16 vCPUs, summing to 5.5 h.", "phonopy, phonon spectrum and thermal properties from given force constants (11 atoms): 2 s on 4 vCPUs (AMD EPYC).", "phonopy, phonon density of states from given force constants (11 atoms): 2 s on 4 vCPUs (AMD EPYC).", "phonopy, phonon dispersion from given force constants (11 atoms): 2 s on 4 vCPUs (AMD EPYC).", "Together these used 88 vCPU-hours."]}}